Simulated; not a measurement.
{"formula": "La2PdGa3Ge4", "space_group": "P-4m2", "property": "optical response and colour of a metal", "method": {"name": "r²SCAN", "program": "dft", "known_error": "In our tests on 21 metals, its reflectance near 633 nm missed the measured one by 4 percentage points in the median, but by 19 to 28 in copper, TiN and AuAl₂, and in an earlier test by 38 in VN."}, "notes": ["The spectrum is that of independent particles, without local fields or spin–orbit coupling. The free electrons' damping isn't calculated, but taken as 0.1 eV. The transitions between bands are smeared by 0.1 eV, and their lifetimes, which would smooth peaks and dips, are left out.", "A reflectance is a flat surface's at normal incidence, and the colour is that of its mirror reflection in daylight. They and ε are means over polarisations. The film is free-standing and has that mean ε, and the sunlight is AM1.5G. The sphere is far smaller than the wavelength, and a value for a range is a mean over photon energy.", "r²SCAN misplaces the f levels of La, so the transitions from or to them are unreliable.", "The lowest plasmon is taken as the first energy at which ε₁ rises through zero with an ε₂ under 2, or under 5 if that zero is sharp. The strongest peak of energy loss can lie far higher. Over 8 eV ε₁ often grazes zero, so the plasmon can be many eV wide, and another zero could have counted. Its energy hasn't been tested against measurement."], "values": {"unscreened_plasma_energy_of_free_electrons_eV": 4.82, "least_unscreened_plasma_energy_over_polarisations_eV": 1.73, "polarisation_of_plasmon_and_onset": "across c", "lowest_plasmon_eV": 14.06, "interband_onset_eV": null, "reflectance_percent": {"450 nm": 59, "550 nm": 60, "633 nm": 60, "650 nm": 60}, "permittivity_at_633_nm": {"ε1": -2.6, "ε2": 27}, "interband_ε2": {"0.5 eV": 77, "0.75 eV": 40, "1 eV": 37, "1.25 eV": 36, "1.5 eV": 30, "2 eV": 26, "3 eV": 16, "5 eV": 8.1}, "plasmonic_quality_−ε1/ε2_at_633_nm": 0.1, "colour_CIELAB": {"L*": 82, "a*": 0, "b*": 1, "C*": 1}, "sunlight_absorbed_by_an_opaque_piece_percent": 36, "daylight_through_a_10_nm_film_percent": 18, "width_of_hyperbolic_range_eV": 0.0, "absorption_of_a_small_sphere_in_water_um2_per_um3": {"400 to 700 nm": 13, "700 to 1350 nm": 4.1}, "mean_interband_ε2_from_800_to_2500_nm": 40}, "structure": {"cell": {"a": 4.62, "c": 9.65}, "sites": [["La", "2g", 0, 0.5, 0.2426], ["Pd", "1a", 0, 0, 0], ["Ga", "1b", 0.5, 0.5, 0], ["Ga", "2g", 0, 0.5, 0.6193], ["Ge", "1c", 0.5, 0.5, 0.5], ["Ge", "1d", 0, 0, 0.5], ["Ge", "2g", 0, 0.5, 0.8757]], "relaxed_in": "r²SCAN", "starting_structure": "a calculated one from the Alexandria database"}, "ground_state": {"method": "r²SCAN", "program": "dft", "energy_above_hull_meV_per_atom": 108, "magnetic_order": "none"}, "notes_on_the_results": {"notes": ["The free electrons' plasma energy is 4.82 eV (5.8 across c and 1.7 along c). The plasmon is given for light polarised across c, where the crystal conducts best. With the transitions between bands, the lowest plasmon lies at 14.06 eV, where that polarisation's ε₁ rises through zero and ε₂, with the free electrons' part, is 0.37.", "For light polarised across c, the ε₂ of the transitions between bands is already over 1 at 0.3 eV, the lowest energy that is looked at, so no onset is given. A clear window, in which it stays under 1 just above the plasmon, is looked for only where the plasmon lies under 5 eV.", "At 633 nm, by axis, ε is −4.2 + 26i across c and 0.58 + 29i along c.", "The absorption of a small sphere of it in water has no strong, clear peak between 0.5 and 5 eV, but rises to 62 μm² per μm³ by 5 eV. The sphere's plasmon needs ε₁ near −3.5 and a small ε₂.", "From 0.3 eV, the lowest energy that is looked at, to 1.99 eV, ε₁ is negative for one polarisation and positive for another. But to count as hyperbolic it has to be larger in size than ε₂ in both, and no such range is 0.05 eV wide. Within that stretch it comes nearest at 0.84 eV, where ε is −43 + 43i across c and 29 + 36i along c."]}, "run_times": {"this_property": ["r²SCAN single point with independent-particle optics (10 atoms, 294 k-points, 147-point k-mesh for the optics, 158 bands, k·p interpolation between the k-points): 2.7 min on 4 vCPUs (Intel Xeon)."]}}